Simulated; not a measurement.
{"formula": "Rb2SnSeS2", "space_group": "C2/m", "property": "effective masses", "method": {"name": "r²SCAN+rVV10 without spin–orbit coupling or phonons, as the bare bands' conductivity masses, averaged over each edge's carriers at 300 K", "program": "The DFT code and BoltzTraP2 26.3.1", "known_error": "In our tests against HSE06 with spin–orbit coupling, r²SCAN's mean masses were 8% off for the electrons of 12 semiconductors and 13% off for the holes of nine, which were mostly too light."}, "notes": ["A carrier's mass is the harmonic mean over directions.", "The distance to the next band is the least at one k-point, among the states within 0.1 eV of the edge.", "Spin–orbit coupling on its heavy atoms can change the masses markedly.", "Coordinates of k are in the reciprocal axes of the conventional cell.", "The remaining notes are on the crystal's structure and ground state.", "The gap in r²SCAN+rVV10 is typically 20 to 30% too narrow, by our tests."], "structure": {"cell": {"a": 13.99, "b": 7.031, "c": 10.018, "beta": 125.85}, "sites": [["Rb", "4i", 0.0781, 0, 0.3639], ["Rb", "4i", 0.3002, 0, 0.1711], ["Sn", "4i", 0.3748, 0, 0.8071], ["Se", "4i", 0.3858, 0, 0.5705], ["S", "4g", 0, 0.2415, 0], ["S", "4i", 0.1938, 0, 0.7711]], "relaxed_in": "r²SCAN+rVV10", "starting_structure": "a calculated one, made by putting other elements into a structure from the Materials Project or the Crystallography Open Database and relaxing it with the learned potential PET-OMat"}, "values": {"electron_mass_mₑ": 0.47, "electron_masses_by_direction_mₑ": {"at 8° from [10−1]": 0.4, "along b": 0.45, "at 15° from [101]": 0.61}, "electron_density_of_states_mass_mₑ": 0.44, "effective_density_of_conduction_states_at_300_K_per_cm3": 7.4e+18, "conduction_bottom_at": "Γ", "distance_to_the_next_conduction_band_eV": 0.21, "hole_mass_mₑ": 2.1, "hole_masses_by_direction_mₑ": {"along b": 0.99, "at 16° from the normal to the ab plane": 3.8, "at 16° from a": 7.1}, "hole_density_of_states_mass_mₑ": 2.6, "effective_density_of_valence_states_at_300_K_per_cm3": 1.1e+20, "valence_top_at": "zone-boundary point k = (1, 0, 0)", "distance_to_the_next_valence_band_eV": 0.09}, "ground_state": {"method": "r²SCAN+rVV10", "program": "dft", "energy_above_hull_meV_per_atom": 0, "magnetic_order": "none"}, "run_times": {"this_property": ["r²SCAN+rVV10 single point with band energies, 5 runs (12 atoms, 30 k-points): from 5 s (bands at 44 k-points) to 41 s (bands at 237 k-points) on 16 vCPUs, summing to 1.9 min.", "BoltzTraP2, band interpolation and Boltzmann transport (12 atoms, 7 bands, 497 irreducible k-points): 5 s on 4 vCPUs (Intel Xeon).", "Together these used 31 vCPU-minutes."]}}